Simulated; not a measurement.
{"formula": "C30H30O6S2", "space_group": "C2", "property": "relaxed structure and formation energy", "method": {"name": "r²SCAN+rVV10", "program": "dft", "known_error": "On molecular and organic crystals with hydrogen in our tests, none with a Hubbard U, it put 14 formation energies 0.1 eV per atom below their measured enthalpies, and made volumes 5% too small, on average. Its competing phases and elements may have used any of our builds. Put on one zero, their energies agreed within 0.13 meV per atom in nine of ten, but about one magnetic run in fifty ended in another state."}, "notes": ["The hull is built from a list of measured and predicted phases of these elements, in the same method. Most of those were relaxed by a learned potential and then loosely by DFT, which in a few left the potential's cell as it was.", "The formation energy leaves out zero-point energy, which matters with so much hydrogen.", "The cohesive energy is relative to free atoms, and not to free molecules.", "An organic compound can lie far above the hull and still keep, since its bonds change only over high barriers.", "The groups are judged by their atoms' distances, and leave out bonds to metals.", "A label such as C1 counts that element's sites, in the structure's order.", "The formation energy is relative to graphite, H₂ molecules, O₂ molecules and orthorhombic S₈.", "Our list of phases has no other structure of this formula, so none was compared.", "In a crystal of molecules, the gap in r²SCAN+rVV10 was typically 35 to 45% narrower than by G₀W₀ in our tests."], "structure": {"cell": {"a": 13.338, "b": 10.457, "c": 9.907, "beta": 113.39}, "sites": [["C", "4c", 0.0594, 0.0107, 0.0447], ["C", "4c", 0.0704, 0.742, 0.3758], ["C", "4c", 0.0828, 0.8524, 0.7838], ["C", "4c", 0.111, 0.1061, 0.1478], ["C", "4c", 0.1227, 0.9104, 0.0276], ["C", "4c", 0.1432, 0.4898, 0.1896], ["C", "4c", 0.1623, 0.3836, 0.4266], ["C", "4c", 0.1754, 0.5791, 0.1109], ["C", "4c", 0.171, 0.1374, 0.6659], ["C", "4c", 0.2018, 0.4741, 0.3412], ["C", "4c", 0.223, 0.1016, 0.2312], ["C", "4c", 0.2044, 0.0479, 0.5886], ["C", "4c", 0.2149, 0.5, 0.7833], ["C", "4c", 0.2336, 0.9043, 0.1162], ["C", "4c", 0.2324, 0.1539, 0.8151], ["H", "4c", 0.0332, 0.9391, 0.7429], ["H", "4c", 0.0615, 0.1839, 0.1603], ["H", "4c", 0.1048, 0.823, 0.4496], ["H", "4c", 0.0837, 0.4156, 0.4253], ["H", "4c", 0.0901, 0.6542, 0.4399], ["H", "4c", 0.0705, 0.4324, 0.1342], ["H", "4c", 0.1038, 0.738, 0.2914], ["H", "4c", 0.0983, 0.1951, 0.612], ["H", "4c", 0.1285, 0.5922, -0.0058], ["H", "4c", 0.1274, 0.4951, 0.7204], ["H", "4c", 0.1471, 0.2883, 0.378], ["H", "4c", 0.1681, 0.8702, 0.8024], ["H", "4c", 0.1582, 0.0371, 0.471], ["H", "4c", 0.22, 0.3762, 0.5407], ["H", "4c", 0.2631, 0.1781, 0.3073], ["O", "4c", 0.0459, 0.7514, 0.689], ["O", "4c", 0.072, 0.3035, 0.8163], ["O", "4c", 0.0775, 0.8176, 0.923], ["S", "4c", 0.1886, 0.2737, 0.9115]], "relaxed_in": "r²SCAN+rVV10", "before_relaxation": {"source": "a measured one from the Crystallography Open Database", "space_group": "C2", "cell": {"a": 13.303, "b": 10.815, "c": 10.24, "beta": 109.68}, "sites": [["C", "4c", 0.058, 0, 0.0427], ["C", "4c", 0.0586, 0.7655, 0.3559], ["C", "4c", 0.0942, 0.8506, 0.7949], ["C", "4c", 0.1036, 0.0906, 0.1423], ["C", "4c", 0.1227, 0.9053, 0.0245], ["C", "4c", 0.1426, 0.4973, 0.1893], ["C", "4c", 0.1572, 0.39, 0.4134], ["C", "4c", 0.1762, 0.5863, 0.1141], ["C", "4c", 0.1798, 0.1428, 0.6801], ["C", "4c", 0.1962, 0.4831, 0.3308], ["C", "4c", 0.2103, 0.084, 0.2223], ["C", "4c", 0.2154, 0.0551, 0.6072], ["C", "4c", 0.2267, 0.489, 0.7936], ["C", "4c", 0.2294, 0.8993, 0.1094], ["C", "4c", 0.2358, 0.1581, 0.8202], ["H", "4c", 0.0572, 0.928, 0.763], ["H", "4c", 0.062, 0.1555, 0.1548], ["H", "4c", 0.0816, 0.8498, 0.3743], ["H", "4c", 0.0825, 0.4026, 0.3966], ["H", "4c", 0.083, 0.7189, 0.4406], ["H", "4c", 0.0841, 0.4474, 0.1447], ["H", "4c", 0.0878, 0.7307, 0.2902], ["H", "4c", 0.1196, 0.1903, 0.6361], ["H", "4c", 0.1393, 0.597, 0.02], ["H", "4c", 0.155, 0.4854, 0.7391], ["H", "4c", 0.1685, 0.3078, 0.3857], ["H", "4c", 0.1692, 0.8627, 0.8078], ["H", "4c", 0.1783, 0.0446, 0.513], ["H", "4c", 0.1961, 0.4005, 0.5105], ["H", "4c", 0.2399, 0.145, 0.288], ["O", "4c", 0.0534, 0.7613, 0.6987], ["O", "4c", 0.0788, 0.3046, 0.8295], ["O", "4c", 0.0824, 0.8158, 0.9238], ["S", "4c", 0.1904, 0.2721, 0.9154]]}}, "values": {"formation_energy_eV_per_atom": -0.14, "energy_above_hull_meV_per_atom": 228, "cohesive_energy_eV_per_atom": 4.91, "band_gap_eV": 3.56, "gap_is_direct": false, "least_direct_gap_eV": 3.6, "density_g_per_cm3": 1.44, "volume_Å3_per_atom": 9.32, "magnetic_order": "none", "covalent_groups_of_non_metals_per_formula_unit": {"C30H30O6S2": 1}, "dimensions_of_bonding": 0, "is_polar": true, "nearest_neighbours_Å": {"C–H": 1.08, "C–O": 1.37, "C–C": 1.39, "O–S": 1.5}, "neighbours": {"C1 and C10": "3 C at 1.40 to 1.50 Å", "C2": "3 H at 1.09 Å and 1 O at 1.43 Å", "C3": "2 H at 1.09 and 1.10 Å (111° apart) and 2 O at 1.37 and 1.45 Å (O–C–O 109°)", "C4, C6, C8, C9, C11, C12 and C13": "1 H at 1.08 to 1.09 Å and 2 C at 1.39 to 1.40 Å (C–C–C 119 to 121°)", "C5": "1 O at 1.37 Å and 2 C at 1.39 and 1.40 Å", "C7": "3 H at 1.09 Å and 1 C at 1.50 Å", "C14 and C15": "2 C at 1.39 Å (121° apart) and 1 S at 1.80 to 1.81 Å", "H1, H2, H3, H4, H5, H6, H7, H8, H9, H10, H11, H12, H13, H14 and H15": "1 C at 1.08 to 1.10 Å", "O1 and O3": "2 C at 1.37 to 1.45 Å (112 to 113° apart)", "O2": "1 S at 1.50 Å", "S": "1 O at 1.50 Å and 2 C at 1.80 and 1.81 Å"}, "lowest_mixture_of_other_formulas": [{"formula": "C", "share_of_atoms": 0.375}, {"formula": "CH4", "space_group": "I-43m", "share_of_atoms": 0.331, "formation_energy_eV_per_atom": -0.258, "structure_is_from": "the Materials Project"}, {"formula": "H2O", "space_group": "R-3", "share_of_atoms": 0.265, "formation_energy_eV_per_atom": -1.067, "structure_is_from": "the Materials Project"}, {"formula": "S", "share_of_atoms": 0.029}], "energy_above_that_mixture_meV_per_atom": 228}, "measured": ["Measured at 293 K: a = 13.303 Å, b = 10.815 Å, c = 10.240 Å and β = 109.68° (Tang et al., Organic & biomolecular chemistry, 2016; COD 7155045). The relaxed volume is 8.6% smaller. In the measured cell, the relaxed fractional coordinates put the farthest atom 0.78 Å from its measured place."], "notes_on_the_results": {"notes": ["DFT reaches this structure both by itself and after a learned potential has taken the relaxation's first steps. No distortion of lower symmetry was looked for, except any that an order of spins or orbitals brings, so the crystal may be unstable against one.", "Its volume ends 9% smaller than in the measured structure from which it began. The calculation leaves out thermal and zero-point expansion.", "The strongest bonds, judged by their lengths, form separate C₃₀H₃₀O₆S₂ groups, and the shortest contact between those is H–H at 2.25 Å. Between atoms other than H it is C–O at 3.21 Å.", "No moments survive from a start with parallel spins.", "The band gap is indirect, from the zone-boundary point k = (0, 0, 0.5) to the zone-boundary point k = (1, 0, 0). The least direct gap lies at the zone-boundary point k = (1, 0, 0). Here k is in the reciprocal axes of the conventional cell."]}, "run_times": {"relaxation_and_ground_state": ["The learned potential PET-MAD, first guess at the structure, which DFT may not use (68 atoms): 63 s on 4 vCPUs (AMD EPYC).", "r²SCAN+rVV10 single point, 2 runs (68 atoms, spin-polarised): 16 s (12 k-points) and 26 s (18 k-points) on 16 vCPUs (Intel Xeon).", "r²SCAN+rVV10 relaxation, 5 runs (68 atoms): from 19 s (18 k-points, 2 steps) to 51 s (60 k-points, 2 steps) on 16 vCPUs (Intel Xeon), summing to 3.2 min.", "r²SCAN+rVV10 single point with band energies, 2 runs (68 atoms, 18 k-points): 59 s (bands at 68 k-points) and 85 s (bands at 58 k-points) on 16 vCPUs (Intel Xeon).", "Together these used 1.8 vCPU-hours."]}}